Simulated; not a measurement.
{"formula": "Sr2Cu(SeO3)2Cl2", "space_group": "P2_1/c", "property": "altermagnetism and spin splitting", "method": {"name": "r²SCAN+U (U = 3 eV on Cu)", "program": "dft", "known_error": "Its classing of a given order agreed with a second analysis for all 137 antiferromagnets in our tests, so it is as sure as the calculated order and structure."}, "notes": ["The remaining notes are on the crystal's structure and ground state.", "In our tests on ten oxides and oxychlorides of divalent Cu, the gap in r²SCAN with a U missed measured ones by 0.4 eV on average, and was from 1.0 too narrow to 0.4 too wide.", "r²SCAN+U can choose the wrong magnetic order, or give one to a crystal that really has none."], "structure": {"cell": {"a": 5.247, "b": 6.546, "c": 13.271, "beta": 111.74}, "sites": [["Sr", "4e", 0.2866, 0.2196, 0.7688], ["Cu", "2a", 0, 0, 0], ["Se", "4e", 0.4223, 0.7497, 0.928], ["Cl", "4e", 0.0794, 0.6459, 0.115], ["O", "4e", 0.1228, 0.6098, 0.3853], ["O", "4e", 0.368, 0.5938, 0.8228], ["O", "4e", 0.378, 0.0673, 0.1028]], "relaxed_in": "r²SCAN+U (U = 3 eV on Cu)", "starting_structure": "a calculated one from the Materials Project"}, "values": {"is_altermagnet": false, "largest_spin_moment_within_a_sphere_μB": 0.73, "best_other_order_less_best_altermagnet_meV_per_magnetic_atom": -7.5}, "ground_state": {"method": "r²SCAN+U", "program": "dft", "energy_above_hull_meV_per_atom": 2, "magnetic_order": "antiferromagnetic"}, "notes_on_the_results": {"notes": ["In the calculated order, spins are opposed in all of the Cu–Cu pairs at 5.25 Å and in all at 6.55 Å. The real crystal's pattern can be another.", "It isn't an altermagnet, since a translation takes one spin's atoms to the other's, which makes the two spins' bands the same at every k-point. Of the orders that were searched, the best altermagnet lies 7.5 meV per Cu higher. That compares the best order of each sort on the structure and k-points of the search's rougher runs, and so leaves out what each gains by relaxing."]}}